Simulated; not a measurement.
{"formula": "Na3Ce2Cl8", "space_group": "C2/m", "property": "relaxed structure and formation energy", "method": {"name": "r²SCAN+U (U = 1 eV on Ce)", "program": "dft", "known_error": "On oxides and halides of Ce and uranium in our tests, it missed measured formation enthalpies by 0.04 eV per atom on average."}, "notes": ["A learned potential took the relaxation's first steps, and DFT finished it. No distortion of lower symmetry was looked for, except any that an order of spins or orbitals brings, so the crystal may be unstable against one.", "The hull is built from a list of measured and predicted phases of these elements, in the same method. Most of those were relaxed by a learned potential and then loosely by DFT, which in a few left the potential's cell as it was.", "The energies of the metals with a U, and of O₂, F₂ and Cl₂, each have a shift that is fitted to measured formation enthalpies.", "A label such as Na1 counts that element's sites, in the structure's order.", "The formation energy is relative to bcc Na, Ce's fitted energy and Cl₂'s fitted energy.", "Our list of phases has no other structure of this formula, so none was compared.", "The electrons with a U may settle in several states, and this is the lowest that a search found in this cell. The moment on Ce is the spin alone, without the orbital moment, which opposes the spin and is usually larger.", "r²SCAN+U can choose the wrong magnetic order, or give one to a crystal that really has none."], "caution": "Some of these results are doubtful; see the notes after them.", "structure": {"cell": {"a": 14.77, "b": 7.932, "c": 6.71, "beta": 109.61}, "sites": [["Na", "2a", 0, 0, 0], ["Na", "4h", 0, 0.2615, 0.5], ["Ce", "4i", 0.2619, 0, 0.8235], ["Cl", "4i", 0.1117, 0, 0.4263], ["Cl", "4i", 0.3821, 0, 0.5804], ["Cl", "8j", 0.1248, 0.2328, 0.9191]], "relaxed_in": "r²SCAN+U (U = 1 eV on Ce)", "before_relaxation": {"source": "a calculated one from the Alexandria database", "space_group": "C2/m", "cell": {"a": 14.831, "b": 7.94, "c": 6.78, "beta": 109.16}, "sites": [["Na", "2a", 0, 0, 0], ["Na", "4h", 0, 0.2636, 0.5], ["Ce", "4i", 0.2596, 0, 0.8268], ["Cl", "4i", 0.1146, 0, 0.4329], ["Cl", "4i", 0.3827, 0, 0.5954], ["Cl", "8j", 0.1258, 0.2356, 0.9171]]}}, "values": {"formation_energy_eV_per_atom": -2.322, "energy_above_hull_meV_per_atom": 79, "band_gap_eV": 0.0, "states_at_fermi_level_per_eV_per_atom": 0.72, "unenhanced_sommerfeld_coefficient_mJ_per_K2_per_mol_of_atoms": 1.71, "density_g_per_cm3": 2.84, "volume_Å3_per_atom": 28.48, "magnetic_order": "ferromagnetic", "kind_of_order_is_decided_in_this_method": false, "net_moment_μB_per_formula_unit": 3.0, "dimensions_of_bonding": 3, "is_polar": false, "nearest_neighbours_Å": {"Na–Cl": 2.74, "Ce–Cl": 2.78}, "neighbours": {"Na1": "6 Cl (2 at 2.78 and 4 at 2.79 Å) [NaCl₆ octahedron, angles 83 to 97°]", "Na2": "6 Cl (2 at 2.74, 2 at 2.80 and 2 at 2.81 Å) [NaCl₆ octahedron, angles 84 to 96°]", "Ce": "6 Cl at 2.78 to 2.96 Å [CeCl₆ trigonal prism]", "Cl1": "3 Na (1 at 2.78 and 2 at 2.80 Å) and 1 Ce at 2.84 Å", "Cl2": "2 Na at 2.74 Å and 1 Ce at 2.78 Å", "Cl3": "2 Na at 2.79 and 2.81 Å and 2 Ce at 2.89 and 2.96 Å"}, "shortest_distances_of_other_pairs_Å": {"Na–Na": 3.78}, "lowest_mixture_of_other_formulas": [{"formula": "NaCe2Cl6", "space_group": "P-3", "share_of_atoms": 0.692, "formation_energy_eV_per_atom": -2.54, "structure_is_by_analogy": true}, {"formula": "NaCl", "space_group": "Fm-3m", "share_of_atoms": 0.308, "formation_energy_eV_per_atom": -2.086, "structure_is_from": "the Materials Project"}], "energy_above_that_mixture_meV_per_atom": 79}, "notes_on_the_results": {"notes": ["The states at the Fermi level are averaged over about 0.1 eV. Its bands overlap so little that this average may be what gives it most of them, so they and the Sommerfeld coefficient are only rough.", "Through its 6 Cl, Na1 shares edges with 4 Na and 2 Ce, and corners with 6 Ce. Through its 6 Cl, Na2 shares edges with 4 Na and 2 Ce, and corners with 4 Ce. Through its 6 Cl, Ce shares edges with 3 Na and 2 Ce, and corners with 7 Na.", "The magnetic order is undecided, since the lowest states are too close to rank with confidence.", "Occupations of the f shells' natural orbitals, out of 1 for each spin, with U = 1 eV on Ce: Ce, majority 0.99, 0.48, 0.01 × 3, 0.00 × 2 and minority 0.01 × 4, 0.00 × 3.", "Any gap is under 0.05 eV, as the valence and conduction bands touch or nearly do. They are at most 0.01 eV apart.", "The crystal comes out as a metal with its U, which suits insulators: a U favours moments, and an order of charges or orbitals that would open a gap can be missed."]}, "run_times": {"relaxation_and_ground_state": ["The learned potential PET-MAD, first guess at the structure, which DFT may not use (13 atoms): 13 s on 4 vCPUs (Intel Xeon).", "r²SCAN+U single point, 4 runs (13 atoms, spin-polarised): from 73 s (18 k-points, light settings) to 8.2 min (30 k-points) on 4 vCPUs (Intel Xeon), summing to 14 min.", "r²SCAN+U single point, 15 runs (light settings): from 16 s (13 atoms, 64 k-points) to 10 min (13 atoms, 64 k-points, spin-polarised) on 16 vCPUs, summing to 34 min.", "r²SCAN+U single point (26 atoms, 192 k-points, spin-polarised): 23 min on 32 vCPUs (Intel Xeon).", "r²SCAN+U search for the lowest filling of the orbitals, 2 runs (13 atoms, spin-polarised, light settings): 3.1 min (9 k-points) and 7.5 min (8 k-points) on 4 vCPUs (Intel Xeon).", "r²SCAN+U relaxation, with its SCF unconverged, 7 runs (spin-polarised): from 4.3 min (13 atoms, 288 k-points) to 31 min (26 atoms, 192 k-points) on 16 vCPUs, summing to 99 min.", "r²SCAN+U relaxation, with its SCF unconverged, 2 runs (52 atoms, 96 k-points, spin-polarised): 80 min to 2.6 h each on 32 vCPUs (Intel Xeon).", "r²SCAN+U relaxation (13 atoms, 120 k-points, spin-polarised, 7 steps): 13 min on 16 vCPUs (AMD EPYC).", "r²SCAN+U relaxation, 6 runs (spin-polarised): from 15 min (13 atoms, 120 k-points, 5 steps) to 95 min (26 atoms, 192 k-points, 2 steps) on 32 vCPUs (Intel Xeon), summing to 4.6 h.", "r²SCAN+U single point, with its SCF unconverged (26 atoms, 192 k-points, spin-polarised): 8.2 min on 16 vCPUs (AMD EPYC).", "r²SCAN+U relaxation, out of memory (52 atoms, 96 k-points, spin-polarised): 9 s on 32 vCPUs (Intel Xeon).", "r²SCAN+U single point with band energies, 2 runs (13 atoms, 384 k-points, spin-polarised): 7.8 min (bands at 29 k-points) and 8.8 min (bands at 364 k-points) on 16 vCPUs (Intel Xeon).", "Together these used 332 vCPU-hours."]}}